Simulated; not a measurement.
{"formula": "KSn2MoF8", "space_group": "P-1", "property": "electric field gradients and quadrupole couplings", "method": {"name": "r²SCAN+U (U = 2.7 eV on Mo)", "program": "dft", "known_error": "In our tests on 74 crystals, none a known magnet or with a U, 83 quadrupole couplings lay typically 10% from the measured ones, but small ones can be far off, and in four salts with nearly degenerate d orbitals Fe's Mössbauer splittings were mostly 1.6 to 3 times too large."}, "notes": ["The gradients are for atoms at rest. Vzz is the tensor's principal value of largest size. A coupling is the size of eQVzz/h, for the isotope's tabulated quadrupole moment Q (Stone, IAEA, INDC(NDS)-0833, 2021). A site's number counts its element's sites in the structure's order.", "Spin–orbit coupling is left out, which can move the gradients at and beside Sn. In our tests it moved some heavy elements' by next to nothing, and Bi's in Bi₂Se₃ by over half.", "The gradients are those of the magnetic state, whose order, uneven filling of the orbitals or slight distortion can give a site a gradient or an asymmetry that the structure's symmetry forbids. Where it makes a site's atoms differ, the largest is given. An NQR line leaves out the hyperfine field of that order, which would split it.", "The remaining notes are on the crystal's structure and ground state.", "The gap in r²SCAN+U may be too narrow, but a U on Mo or W can also open a gap in a crystal that is really a metal.", "r²SCAN+U can choose the wrong magnetic order, or give one to a crystal that really has none."], "caution": "The crystal's structure or ground state is in some doubt; see the notes after the results.", "values": {"sites": {"K": {"Vzz_1e21_V_per_m2": 2.99, "asymmetry": 0.41, "Vzz_axis": "at 72° to its shortest bond (to F)", "isotope": "39K", "quadrupole_coupling_size_MHz": 4.36, "highest_NQR_line_MHz": 2.24}, "Sn": {"Vzz_1e21_V_per_m2": -21.2, "asymmetry": 0.18}, "Mo": {"Vzz_1e21_V_per_m2": -4.94, "asymmetry": 0.21, "isotope": "95Mo", "quadrupole_coupling_size_MHz": 2.63, "highest_NQR_line_MHz": 0.782}, "F1": {"Vzz_1e21_V_per_m2": 9.25, "asymmetry": 0.51}, "F2": {"Vzz_1e21_V_per_m2": 7.88, "asymmetry": 0.25}, "F3": {"Vzz_1e21_V_per_m2": 11.2, "asymmetry": 0.16}, "F4": {"Vzz_1e21_V_per_m2": 7.64, "asymmetry": 0.07}}}, "structure": {"cell": {"a": 4.985, "b": 5.5, "c": 7.27, "alpha": 93.82, "beta": 86.62, "gamma": 86.28}, "sites": [["K", "1a", 0, 0, 0], ["Sn", "2i", 0.5, 0.5283, 0.736], ["Mo", "1b", 0, 0, 0.5], ["F", "2i", 0.1533, 0.7521, 0.2821], ["F", "2i", 0.311, 0.9356, 0.6684], ["F", "2i", 0.159, 0.2781, 0.3583], ["F", "2i", 0.4039, 0.2934, 0.0209]], "relaxed_in": "r²SCAN+U (U = 2.7 eV on Mo)", "starting_structure": "a calculated one from the Alexandria database"}, "ground_state": {"method": "r²SCAN+U", "program": "dft", "energy_above_hull_meV_per_atom": 30, "magnetic_order": "ferromagnetic", "kind_of_order_is_decided_in_this_method": false}, "notes_on_the_results": {"notes": ["The remaining notes are on the crystal's structure and ground state.", "The crystal's relaxation moved far from the starting structure.", "The magnetic order is undecided, since the lowest states are too close to rank with confidence.", "The gap depends on the order: in r²SCAN+U and on the same k-points, another state, with opposed spins and no net moment, has a gap that is 0.10 eV wider."]}, "run_times": {"this_property": ["r²SCAN+U single point with electric field gradients (12 atoms, 216 k-points, spin-polarised): 26 s on 16 vCPUs (Intel Xeon)."]}}